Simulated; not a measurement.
{"formula": "Hf2VCo3", "space_group": "R-3m", "property": "plasma frequency and Fermi velocity", "method": {"name": "r²SCAN", "program": "The DFT code and BoltzTraP2 26.3.1", "known_error": "In our tests on 28 metals, its plasma frequencies missed the measured ones by 13% in the median and were mostly too high, most of all in the magnets Fe and FeSn, at 1.7 and 2.6 times the measured."}, "notes": ["BoltzTraP2 interpolated the bands from 264 irreducible k-points. The sums over the Fermi surface are at 300 K, without spin–orbit coupling. The plasma frequency is Drude's, unscreened. All electrons are taken to have one mean free path λ, which isn't calculated. Correlations that make electrons heavier are left out.", "The remaining notes are on the crystal's structure and ground state.", "r²SCAN puts the magnetic metals Cr, Fe and Co too low in energy beside many of their compounds, so one that has been made can seem unstable, most of all where that element is among its competing phases."], "values": {"plasma_frequency_eV": 3.78, "rms_fermi_velocity_1e5_m_per_s": 2.96, "resistivity_times_mean_free_path_1e-16_ohm_m2": 11.1, "lowest_plasma_frequency_eV": 3.58, "highest_plasma_frequency_eV": 4.15, "resistivity_times_mean_free_path_along_best_axis_1e-16_ohm_m2": 9.48, "resistivity_times_mean_free_path_along_worst_axis_1e-16_ohm_m2": 12.2}, "structure": {"cell": {"a": 5.03, "c": 11.347}, "sites": [["Hf", "6c", 0, 0, 0.3721], ["V", "3a", 0, 0, 0], ["Co", "9d", 0.5, 0, 0.5]], "relaxed_in": "r²SCAN", "starting_structure": "a calculated one, made by putting other elements into a structure from the Materials Project or the Crystallography Open Database and relaxing it with the learned potential PET-OMat"}, "ground_state": {"method": "r²SCAN", "program": "dft", "energy_above_hull_meV_per_atom": 65, "magnetic_order": "none"}, "notes_on_the_results": {"notes": ["The plasma frequency is 3.58 eV in the ab plane and 4.15 along c, with a root mean square of 3.78. On their own k-mesh, these sums have 0.86 states per eV and atom at the Fermi level.", "The resistivity times λ is 12.2 × 10⁻¹⁶ Ω m² in the ab plane and 9.48 along c, with a harmonic mean of 11.1."]}, "run_times": {"this_property": ["r²SCAN single point with band energies, 3 runs (6 atoms, 8×8×8 k-mesh): from 14 s (bands at 111 k-points) to 25 s (bands at 320 k-points) on 4 vCPUs (AMD EPYC), summing to 60 s.", "BoltzTraP2, band interpolation and Boltzmann transport, 2 runs (6 atoms): 6 s (4 bands, 111 irreducible k-points) and 6 s (5 bands, 264 irreducible k-points) on 4 vCPUs (AMD EPYC).", "Together these used 4.8 vCPU-minutes."]}}